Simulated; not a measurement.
{"formula": "V4O3F9", "space_group": "P1", "property": "refractive index and optical absorption", "method": {"name": "r²SCAN+U by independent particles, moved to HSE06's gap, without excitons, local fields, phonons or spin–orbit coupling", "program": "dft", "known_error": "We have no test on magnets, and in our tests on 54 other crystals with direct gaps over 1.2 eV, it missed the refractive index measured below the gap by 3% on average."}, "notes": ["The onsets share the error of HSE06's gap. In our tests on seven magnetic oxides of Ti or V, HSE06's gap was 0.9 to 2.2 eV wider than the measured one.", "Coordinates of k are in the reciprocal axes of the conventional cell.", "The remaining notes are on the crystal's structure and ground state.", "In our tests on five chlorides and bromides, the gap in r²SCAN with a U was up to 1.5 eV too narrow. We have tested no fluoride, whose gap may be several eV too narrow.", "r²SCAN+U can choose the wrong magnetic order, or give one to a crystal that really has none."], "caution": "Some of these results are doubtful; see the notes after them.", "structure": {"cell": {"a": 5.115, "b": 5.317, "c": 7.39, "alpha": 87.13, "beta": 90.01, "gamma": 89.45}, "sites": [["V", "1a", 0, 0, 0], ["V", "1a", 0.0434, 0.0323, 0.5079], ["V", "1a", 0.4818, 0.5268, 0.9934], ["V", "1a", 0.533, 0.5427, 0.4918], ["O", "1a", 0.287, 0.2095, 0.5479], ["O", "1a", 0.2993, 0.7811, 0.9588], ["O", "1a", 0.7085, 0.7889, 0.4554], ["F", "1a", 0.1018, 0.9979, 0.2517], ["F", "1a", 0.2, 0.2961, 0.9459], ["F", "1a", 0.2072, 0.7058, 0.5546], ["F", "1a", 0.3984, 0.4959, 0.2513], ["F", "1a", 0.6082, 0.4916, 0.7488], ["F", "1a", 0.6941, 0.2132, 0.0474], ["F", "1a", 0.7908, 0.2904, 0.4422], ["F", "1a", 0.7999, 0.6994, 0.0511], ["F", "1a", 0.8938, 0.0005, 0.7493]], "relaxed_in": "r²SCAN+U (U = 1 eV on V)", "starting_structure": "a calculated one from the Alexandria database"}, "values": {"refractive_index_at_long_wavelengths": 1.8, "electronic_permittivity": 3.25, "refractive_index_at_589_nm": 1.87, "refractive_index_at_589_nm_by_polarisation": {"at 3° from c": 1.65, "at 20° from a": 1.93, "at 21° from b": 2.02}, "birefringence_at_long_wavelengths": 0.286, "birefringence_at_589_nm": 0.365, "abbe_number": 12, "onset_of_direct_absorption_at_1_per_μm_eV": 3.07, "onset_above_band_gap_eV": 0.15, "onset_of_direct_absorption_at_10_per_μm_eV": 3.18, "direct_absorption_at_589_nm_per_μm": 0, "efficiency_of_an_ideal_solar_cell_0.5_μm_thick_by_direct_absorption_percent": 3.6}, "ground_state": {"method": "r²SCAN+U", "program": "dft", "energy_above_hull_meV_per_atom": 18, "magnetic_order": "ferrimagnetic", "kind_of_order_is_decided_in_this_method": false}, "notes_on_the_results": {"notes": ["Every transition is moved up by 1.53 eV, which makes the least direct gap 3.07 eV, as in HSE06. The band gap in HSE06 is 2.91 eV, and without phonons nothing is absorbed between the two.", "The transition across r²SCAN+U's least direct gap, at a point near k = (0.23, 0.46, 0.05), is weak: its Kane energy 2|p|²/m is 0.05 eV, as a mean over polarisations. No transition at that point up to 3.0 eV higher has a mean Kane energy of 1 eV.", "Some polarisation reaches 1 per μm at 3.07 eV, and at 3.57 eV all of them do, a spread of 0.50 eV. The first polarisation lies at 8° from b and the last at 3° from c, 84° apart.", "Up to 10 eV, the mean ε₂, smoothed by 0.1 eV, has peaks of 2.7 at 3.6 eV, 4.9 at 6.5 eV, 3.7 at 7.4 eV and 2.8 at 8.6 eV.", "Sunlight (AM1.5G) offers 2.4 mA/cm² above the band gap of 2.91 eV, of which a film 500 nm thick on a mirror, with no reflection at its front, absorbs 1.5 by direct transitions. With only the radiative loss of a perfect absorber with that gap, a film's efficiency would be 3.6%. That is as uncertain as the absorption near the edge.", "The shift exceeds the gap that it corrects, so the strength of the absorption near the edge is uncertain. Where that absorption is strong, the index is uncertain too, even at long wavelengths. In a magnet one shift for all transitions is crude, and those within an ion's own shell, which colour many such crystals, are missing.", "The remaining notes are on the crystal's structure and ground state.", "Another structure of this formula, one from the Materials Project in space group P1 too but with its atoms arranged differently, lies 17 meV per atom below the crystal.", "The magnetic order is undecided, since the lowest states are too close to rank with confidence."]}, "run_times": {"this_property": ["HSE06 single point with band energies (16 atoms, 32 k-points, bands at 2 k-points, spin-polarised): 85 s on 16 vCPUs (Intel Xeon).", "r²SCAN+U single point with independent-particle optics (16 atoms, 192 k-points, 134 bands, k·p interpolation between the k-points, spin-polarised): 2.4 min on 16 vCPUs (Intel Xeon).", "r²SCAN+U single point with independent-particle optics (16 atoms, 192 k-points, 1 k-point for the optics, 43 empty bands, spin-polarised): 3.8 min on 16 vCPUs (Intel Xeon).", "Together these used 2.0 vCPU-hours."]}}